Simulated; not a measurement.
{"formula": "VMn11Ga2Al2", "space_group": "R-3m", "property": "magnetic moments under pressure", "method": {"name": "r²SCAN, from cells of slightly less and more volume with the shape and atoms relaxed, at 0 K", "program": "dft", "known_error": "In our tests of r²SCAN on three strongly magnetic metals, the net moment's fall with pressure was within 12% of the measured one in two of them, but three times too small in YFe₂, and in 29 crystals whose d ln m/d ln V was 1 or more, another meta-GGA found no magnetic order in half, and typically differed by a factor of two in the rest."}, "notes": ["r²SCAN can give V, Cr or Mn moments that are too large, or that the real metal lacks, and may then make it far too soft. In one test, on ten metals in which a third or more of the atoms were of those elements and had at least 1 μB, three bulk moduli were 24 to 43% below the measured ones, and the rest within 18%.", "The remaining notes are on the crystal's structure and ground state.", "r²SCAN can give a metal moments that are too large, or that the real one lacks, and can choose the wrong order.", "r²SCAN's large moments on Mn made several metals' volumes over 5% too large in our tests."], "structure": {"cell": {"a": 4.342, "c": 42.557}, "sites": [["V", "3a", 0, 0, 0], ["Mn", "3b", 0, 0, 0.5], ["Mn", "6c", 0, 0, 0.0618], ["Mn", "6c", 0, 0, 0.1867], ["Mn", "6c", 0, 0, 0.248], ["Mn", "6c", 0, 0, 0.3117], ["Mn", "6c", 0, 0, 0.4361], ["Ga", "6c", 0, 0, 0.3733], ["Al", "6c", 0, 0, 0.1244]], "relaxed_in": "r²SCAN", "starting_structure": "a calculated one, made by putting other elements into a structure from the Materials Project or the Crystallography Open Database and relaxing it with the learned potential PET-OMat"}, "values": {"log_moment_slope_with_log_volume": 0.67, "hydrostatic_bulk_modulus_GPa": 92.9}, "ground_state": {"method": "r²SCAN", "program": "dft", "energy_above_hull_meV_per_atom": 18, "magnetic_order": "ferrimagnetic"}, "notes_on_the_results": {"notes": ["With 2% less and more volume (steps of 0.02 in ln V), and the shape and atoms relaxed, in the same magnetic order, the pressure changes by +1.93 and −1.79 GPa, which is a bulk modulus of 92.9 GPa. Each 1% of volume changes a by 0.33% and c by 0.34%.", "The integral of the spin density's size, which is 2.86 μB per atom, changes by −1.38% when squeezed and by +1.31% when stretched, so d ln m/d ln V is 0.67. The net moment changes by −0.208 and +0.172 μB per formula unit."]}, "run_times": {"this_property": ["r²SCAN relaxation in a fixed cell, 5 runs (16 atoms, 432 k-points, spin-polarised): from 37 s (1 step) to 61 s (4 steps) on 16 vCPUs (Intel Xeon), summing to 4.2 min."]}}